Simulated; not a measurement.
{"formula": "Rb2NaTiF6", "space_group": "Immm", "property": "band gap", "method": {"name": "HSE06, without phonons or spin–orbit coupling", "program": "dft", "known_error": "In our tests on 44 magnetic insulators of 3d metals, HSE06 missed the measured gap, mostly an edge of absorption, by 0.7 eV on average, and was usually too wide."}, "notes": ["The least direct gap is taken within one spin.", "Excitations within a partly filled d shell can absorb light far below this gap.", "Coordinates of k are in the reciprocal axes of the conventional cell.", "The remaining notes are on the crystal's structure and ground state.", "r²SCAN+U can choose the wrong magnetic order, or give one to a crystal that really has none.", "A U can give moments to a compound with one d electron that really has none, as it does the metal SrVO₃, and VO₂, whose ions really pair.", "With a U, an order of the d orbitals can distort a crystal far more than it really does."], "caution": "The crystal's structure or ground state is in some doubt; see the notes after the results.", "structure": {"cell": {"a": 5.943, "b": 6.047, "c": 8.558}, "sites": [["Rb", "4i", 0, 0, 0.2512], ["Na", "2b", 0, 0.5, 0.5], ["Ti", "2d", 0.5, 0, 0.5], ["F", "4j", 0.5, 0, 0.2653], ["F", "8n", 0.2294, 0.2649, 0]], "relaxed_in": "r²SCAN+U (U = 1.4 eV on Ti)", "starting_structure": "a calculated one from the Materials Project"}, "values": {"band_gap_eV": 3.25, "gap_type": "indirect, but nearly direct", "valence_top_at": "zone-boundary point k = (0, 0, 1)", "conduction_bottom_at": "Γ", "least_direct_gap_eV": 3.26, "least_direct_gap_at": "zone-boundary point k = (0, 0, 1)", "sizes_of_the_largest_moments_within_atomic_spheres_μB": {"Ti": 0.72}}, "ground_state": {"method": "r²SCAN+U", "program": "dft", "energy_above_hull_meV_per_atom": 0, "band_gap_eV": 1.97, "magnetic_order": "ferromagnetic", "kind_of_order_is_decided_in_this_method": false}, "notes_on_the_results": {"notes": ["Both edges belong to the majority spin.", "The remaining notes are on the crystal's structure and ground state.", "The crystal's relaxation began in space group Fm-3m with 10 atoms in the primitive cell, and didn't keep that symmetry.", "The magnetic order is undecided, since the lowest states are too close to rank with confidence.", "The gap depends on the order: in r²SCAN+U and on the same k-points, another state, with opposed spins and no net moment, has a gap that is 0.05 eV wider."]}, "run_times": {"this_property": ["HSE06 single point with band energies (10 atoms, 48 k-points, bands at 3 k-points, spin-polarised): 23 s on 16 vCPUs (AMD EPYC)."]}}